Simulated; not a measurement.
{"formula": "Ca2AlCrO5", "space_group": "Ima2", "property": "lattice thermal conductivity", "of": {"temperature_K": 600}, "method": {"name": "the phonons' Boltzmann equation with three-phonon, four-phonon and isotope scattering but none by spins, and wave-like tunnelling between branches, on forces from r²SCAN+U", "program": "The DFT code, phono3py 4.13 and FourPhonon 1.3, with our own scripts for the force constants", "known_error": "In our test of r²SCAN near 300 K on 7 crystals with such strongly damped phonons, it was typically a factor of 1.4 from the measured value, and mostly too low. None of those was a metal or a magnet, or held hydrogen."}, "notes": ["The crystal is taken as perfectly ordered, and any mixing of its elements on one kind of site, as in a solid solution, would usually lower the conductivity, and greatly if their masses differ widely.", "The conductivity is a mean over directions, for the perfect lattice as it is at 0 K, whether or not that survives to this temperature.", "The force constants were fitted to the forces in 78 randomly displaced supercells, with Born charges found by perturbation theory with PBEsol+U, on the crystal as relaxed in that, with a U of 2.8 eV on Cr.", "The forces are those of the antiferromagnetic state that was calculated, at 0 K. Heat that the spins carry is left out, and so is their scattering of phonons. That scattering would lower the lattice's part, above all where the spins are disordered. In our test at 300 K, MnF₂, MnO and MnTe, and NiO and Fe₂O₃ with a U, came out at 0.7 to 1.4 times their measured conductivities, but Cr₂O₃ at 3.4 times.", "The strongest bonds set the cubic forces' share, which says little of a loosely held atom.", "The carriers' medians are weighted by the heat that each mode carries, and that of the free path needn't be the product of the other two. These medians follow whichever modes still carry the heat, so more scattering can raise them.", "Branches are counted from the lowest at each wavevector.", "The phonons' mesh has 378 wavevectors, and a listed mode's share of the heat is that of all its equivalent wavevectors together. The modes nearest Γ also stand for the longer waves that the mesh misses, so their shares, and those of the lowest frequencies, depend on the mesh. The four-phonon rates are sampled at random, so the lifetime and share of a mode that is scattered mostly that way can be far off.", "Tunnelling between branches is in the conductivity, and is left out of the shares of the heat and of the medians.", "An element's sites are numbered in the order in which the structure lists them.", "The heat capacity and the diffusivity too are the vibrations' alone.", "Wavevectors q are in the reciprocal axes of the conventional cell. After ≡ comes the shortest equivalent one.", "The remaining notes are on the crystal's structure and ground state.", "In our tests on oxides, the gap in r²SCAN with a U missed measured ones by 0.5 eV on average, and was about as often too wide as too narrow.", "r²SCAN+U can choose the wrong magnetic order, or give one to a crystal that really has none."], "caution": "Some of these results are doubtful; see the notes after them.", "structure": {"cell": {"a": 14.132, "b": 5.616, "c": 5.336}, "sites": [["Ca", "8c", 0.1078, 0.031, 0], ["Al", "4b", 0.25, 0.578, 0.0391], ["Cr", "4a", 0, 0, 0.4906], ["O", "4b", 0.25, 0.6477, 0.3687], ["O", "8c", 0.0151, 0.7471, 0.243], ["O", "8c", 0.144, 0.0686, 0.474]], "relaxed_in": "r²SCAN+U (U = 1 eV on Cr)", "starting_structure": "a calculated one from the Materials Project"}, "values": {"conductivity_W_per_m_K": 2.9, "conductivity_by_axis_W_per_m_K": {"a": 2.7, "b": 2.9, "c": 3.0}, "isotopically_pure_conductivity_W_per_m_K": 2.9, "conductivity_in_100_nm_grains_W_per_m_K": 2.6, "conductivity_by_axis_within_one_100_nm_grain_W_per_m_K": {"a": 2.5, "b": 2.6, "c": 2.8}, "frequency_below_which_heat_is_carried_in_100_nm_grains_cm-1": {"50%": 101, "90%": 510}, "percent_of_heat_by_the_lowest_three_branches_in_100_nm_grains": 57, "lattice_thermal_diffusivity_mm2_per_s": 0.89, "isochoric_heat_capacity_MJ_per_m3_K": 3.23, "heat_carriers": {"median_free_path_nm": 7.3, "median_speed_km_per_s": 3.9, "median_lifetime_ps": 1.6, "percent_of_heat_capacity_that_carries_half_the_heat": 0.78}, "frequency_below_which_heat_is_carried_cm-1": {"50%": 88, "90%": 462}, "percent_of_heat_by_frequency_cm-1": {"0 to 100": 56, "100 to 200": 15, "200 to 300": 10, "300 to 400": 5, "400 to 500": 5, "500 to 600": 3, "600 to 700": 2, "over 700": 3}, "percent_of_heat_by_branch": {"1": 23, "2": 24, "3": 15, "4": 1, "5": 1, "6": 1, "7 to 54": 34}, "modes_that_carry_the_most_heat": [{"branch": 3, "at": "q = (0, 1/7, 0)", "equivalent_wavevectors": 2, "frequency_cm-1": 71, "speed_km_per_s": 8.0, "lifetime_ps": 5.3, "percent_of_heat": 3.8}, {"branch": 3, "at": "q = (1/3, 0, 0)", "equivalent_wavevectors": 2, "frequency_cm-1": 63, "speed_km_per_s": 7.8, "lifetime_ps": 4.7, "percent_of_heat": 2.9}, {"branch": 1, "at": "q = (1/3, 1/7, 0)", "equivalent_wavevectors": 4, "frequency_cm-1": 50, "speed_km_per_s": 4.0, "lifetime_ps": 8.5, "percent_of_heat": 2.5}, {"branch": 2, "at": "q = (1/3, 0, 1/9)", "equivalent_wavevectors": 4, "frequency_cm-1": 50, "speed_km_per_s": 4.6, "lifetime_ps": 7.0, "percent_of_heat": 2.4}, {"branch": 1, "at": "q = (1/3, 1/7, 1/9)", "equivalent_wavevectors": 8, "frequency_cm-1": 58, "speed_km_per_s": 4.0, "lifetime_ps": 4.9, "percent_of_heat": 2.4}, {"branch": 2, "at": "q = (1/3, 1/7, 1/9)", "equivalent_wavevectors": 8, "frequency_cm-1": 64, "speed_km_per_s": 4.5, "lifetime_ps": 3.8, "percent_of_heat": 2.3}, {"branch": 2, "at": "q = (0, 1/7, 1/9)", "equivalent_wavevectors": 4, "frequency_cm-1": 52, "speed_km_per_s": 4.5, "lifetime_ps": 6.3, "percent_of_heat": 2.2}, {"branch": 2, "at": "q = (1/3, 0, 0)", "equivalent_wavevectors": 2, "frequency_cm-1": 37, "speed_km_per_s": 4.6, "lifetime_ps": 10, "percent_of_heat": 2.2}], "heat_capacity_weighted_anharmonic_linewidth_percent_of_frequency": 4.7, "cubic_forces_at_classical_thermal_displacements_percent_of_harmonic": 21, "four_phonon_percent_of_heat_carrying_phonons_scattering": 20, "tunnelling_percent_of_conductivity": 33}, "ground_state": {"method": "r²SCAN+U", "program": "dft", "energy_above_hull_meV_per_atom": 2, "magnetic_order": "antiferromagnetic"}, "notes_on_the_results": {"notes": ["The conductivity would be 20% higher without four-phonon scattering, and unchanged in the relaxation-time approximation.", "Our own correction for the longest sound waves, which phono3py's mesh samples poorly, gives 10% of the conductivity.", "The grains' walls are taken to scatter every phonon. The conductivity in grains includes 0.95 W/(m K) of tunnelling, which was calculated again with the walls' scattering added to the modes' widths. The values by axis within one grain include tunnelling.", "Tunnelling isn't calculated again for the mean values without four-phonon scattering and with one isotope of each element, but is held at 0.95 W/(m K).", "By the fitted force constants, the lowest optical mode at Γ is 106 cm⁻¹, with 50% of its kinetic energy on O (42% on O2) and 49% on Ca; and the lowest mode of the waves that double the cell, at the zone-boundary point q = (0, 0, 1) ≡ (1, 0, 0), is 80 cm⁻¹, moving the atoms mostly along c, with 56% of its kinetic energy on Ca, 24% on Cr and 19% on O (18% on O2). A mode can be low because its atoms are heavy, so these shares needn't show which atom is held most loosely.", "At 600 K its phonons are strongly damped. Heat then also shifts their frequencies, which is left out, and can change the value by a third or more.", "A separate calculation of its harmonic spectrum, by frozen waves, found no imaginary mode at its own wavevectors."]}, "run_times": {"this_property": ["Drawing of randomly displaced supercells: 2 s on 4 vCPUs (AMD EPYC).", "r²SCAN+U single point, 82 runs (spin-polarised): from 9 s (54 atoms, 4 k-points) to 58 s (72 atoms, 2×2×2 k-mesh) on 16 vCPUs (AMD EPYC), summing to 30 min.", "PBEsol+U single point (18 atoms, 48 k-points, spin-polarised): 18 s on 4 vCPUs (AMD EPYC).", "PBEsol+U single point (18 atoms, 200 k-points, spin-polarised): 17 s on 16 vCPUs (AMD EPYC).", "PBEsol+U relaxation (18 atoms, 48 k-points, spin-polarised, 6 steps): 14 s on 16 vCPUs (AMD EPYC).", "PBEsol+U single point with band energies, 3 runs (18 atoms, 200 k-points, spin-polarised): from 20 s (bands at 15 k-points) to 37 s (bands at 105 k-points) on 16 vCPUs (AMD EPYC), summing to 81 s.", "PBEsol+U DFPT permittivity and Born charges with their ground state (18 atoms, 75 k-points, further k-points of its own for the field's response, spin-polarised): 58 s on 16 vCPUs (AMD EPYC).", "phono3py and FourPhonon, phonon Boltzmann transport with three-phonon scattering and randomly sampled four-phonon processes, after a fit of force constants to given forces (18 atoms, 378 three-phonon q-points): 4.2 min on 16 vCPUs (AMD EPYC).", "Together these used 9.9 vCPU-hours."]}}